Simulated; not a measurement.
{"formula": "BaZnSiO4", "space_group": "P6_3", "property": "surface energy and band edges", "of": {"face": "(1 0 -1 1)", "terminations": ["SiO, with O at 0.10 Å beneath it as cut", "O, with O at 0.12 Å and Zn at 0.21 Å beneath it as cut"]}, "method": {"name": "r²SCAN on a slab", "program": "dft"}, "notes": ["The cut breaks 11.2 Ba–O (2.71 to 3.03 Å), 4.7 Zn–O (1.94 to 1.96 Å) and 1.9 Si–O (1.63 Å) bonds per nm², for the two new faces together.", "The slab's two sides differ, so its energy and stress are their means, and any pair of numbers is in the order of the terminations.", "The slab is bare and stoichiometric. A learned potential (PET-OMat) chose its cut.", "The remaining notes are on the crystal's structure and ground state.", "The gap in r²SCAN is typically 20 to 30% too narrow, by our tests."], "caution": "Some of these results are doubtful; see the notes after them.", "values": {"mean_surface_energy_J_per_m2": null, "ionisation_energy_eV": null, "electron_affinity_eV": null}, "structure": {"cell": {"a": 9.097, "c": 8.727}, "sites": [["Ba", "2a", 0, 0, 0], ["Ba", "2b", "1/3", "2/3", 0.0291], ["Ba", "2b", "1/3", "2/3", 0.5301], ["Zn", "6c", 0.0107, 0.3299, 0.2171], ["Si", "6c", 0.0119, 0.3399, 0.8185], ["O", "6c", 0.0657, 0.3486, 0.9979], ["O", "6c", 0.0882, 0.2344, 0.7297], ["O", "6c", 0.0957, 0.5349, 0.757], ["O", "6c", 0.1945, 0.7616, 0.3009]], "relaxed_in": "r²SCAN", "starting_structure": "a calculated one from the Materials Project", "slab": {"atoms": 126, "thickness_A": 17.5, "surface_cell": {"a": 9.1, "b": 12.61, "gamma": 68.8}}}, "ground_state": {"method": "r²SCAN", "program": "dft", "energy_above_hull_meV_per_atom": 10, "magnetic_order": "none"}, "notes_on_the_results": {"notes": ["Those differ slightly, which adds to the error of any difference between the runs, and can by itself fail a check.", "As cut, the slab has an electric field inside, from a polar cut or from charge that passes between its sides, and it wasn't relaxed. Another termination of this face needn't have one. Such a field tilts a slab's levels, and makes its energy depend on its thickness. So its figures are unreliable, and none is given as a value."], "on_the_method": {"known_error": "None applies, since it gives no value."}}, "run_times": {"this_property": ["The learned potential PET-OMat, first guess at the structure, which DFT may not use (42 atoms): 9 s on 4 vCPUs (AMD EPYC).", "The learned potential PET-OMat, screening and relaxations of candidate slabs, 6 runs: from 1.9 min (at most 128 atoms, 1 face) to 12 min (at most 200 atoms, 5 faces) on 16 vCPUs, summing to 36 min.", "r²SCAN relaxation in a fixed cell, 4 runs (4 k-points, cell with vacuum): from 76 s (84 atoms, 7 steps) to 6.2 min (210 atoms, 7 steps) on 16 vCPUs (Intel Xeon), summing to 11 min.", "r²SCAN single point, 5 runs: from 37 s (42 atoms, 3×3×3 k-mesh) to 2.5 min (84 atoms, 9 k-points, cell with vacuum) on 4 vCPUs (Intel Xeon), summing to 6.8 min.", "r²SCAN single point, 17 runs: from 28 s (126 atoms, 2 k-points, cell with vacuum) to 36 min (210 atoms, 18 k-points, cell with vacuum) on 16 vCPUs (Intel Xeon), summing to 1.9 h.", "r²SCAN single point (42 atoms, 288 k-points): 4 s on one H100 GPU.", "r²SCAN single point with band energies, 2 runs (bands at 14 k-points, cell with vacuum): 2.7 min (126 atoms, 9 k-points) and 8.3 min (210 atoms, 6 k-points) on 16 vCPUs (Intel Xeon).", "r²SCAN single point with band energies, 2 runs (42 atoms, bands at 1 k-point): 25 s (12 k-points) and 43 s (3×3×3 k-mesh) on 4 vCPUs (Intel Xeon).", "r²SCAN single point, 2 runs (126 atoms, cell with vacuum): 4.2 min (9 k-points) and 9.4 min (36 k-points) on 16 vCPUs (Intel Xeon).", "HSE06 single point with band energies (42 atoms, 12 k-points, bands at 2 k-points): 46 s on 16 vCPUs (Intel Xeon).", "HSE06 single point (126 atoms, 2 k-points, cell with vacuum): 2.4 min on 16 vCPUs (Intel Xeon).", "Together these used 50 vCPU-hours and 4 s of an H100.", "These runs were for 8 cuts of its faces together."]}}